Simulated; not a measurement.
{"formula": "NiCr2O4", "space_group": "Ima2", "property": "magnetic ordering temperature, exchange couplings and magnons", "method": {"name": "r²SCAN linear response, with a classical Monte Carlo", "program": "The DFT code and UppASD 6.0.2"}, "notes": ["These values belong to the calculated collinear order, which may well not be the real one, and another order would have others.", "The spins are turned slightly, with all the electrons free to relax, and the energy is mapped on E = −Σ J e·e over pairs of unit vectors, so a positive J favours parallel spins.", "The response leaves out the U with which the crystal was relaxed.", "The model leaves out anisotropy, which can hold a collinear order against a small gain.", "The Curie–Weiss temperature is much rougher than an ordering temperature, and can have the wrong sign where couplings compete.", "A coupling's neighbours are the number of such pairs that an atom of its first site has, on average.", "An element's sites are numbered as they come in the structure.", "The remaining notes are on the crystal's structure and ground state.", "In our tests on oxides, the gap in r²SCAN with a U missed measured ones by 0.5 eV on average, and was about as often too wide as too narrow.", "r²SCAN+U can choose the wrong magnetic order, or give one to a crystal that really has none."], "caution": "Some of these results are doubtful; see the notes after them.", "values": {"neel_temperature_K": null, "mean_field_temperature_K": null, "curie_weiss_temperature_K": -382, "model_keeps_the_order": false, "magnon_bandwidth_meV": null, "mean_spins_with_what_they_induce_μB": {"Ni": 1.9, "Cr2": 2.88, "Cr1": 2.91}, "chief_couplings": [{"pair": "Cr2–Cr1", "distance_Å": 2.91, "neighbours": 2, "spins": "opposed", "J_meV": -14.8}, {"pair": "Cr2–Cr1", "distance_Å": 2.96, "neighbours": 2, "spins": "parallel", "J_meV": -6.3}, {"pair": "Cr2–Cr2", "distance_Å": 2.92, "neighbours": 2, "spins": "opposed", "J_meV": -9.4}, {"pair": "Cr1–Cr1", "distance_Å": 3.03, "neighbours": 2, "spins": "parallel", "J_meV": 0.5}, {"pair": "Ni–Cr1", "distance_Å": 3.36, "neighbours": 2, "spins": "parallel", "J_meV": -3.3}, {"pair": "Ni–Cr1", "distance_Å": 3.46, "neighbours": 4, "spins": "opposed", "J_meV": -11.2}, {"pair": "Ni–Cr2", "distance_Å": 3.46, "neighbours": 2, "spins": "half opposed", "J_meV": -12.1}, {"pair": "Ni–Cr2", "distance_Å": 3.49, "neighbours": 2, "spins": "opposed", "J_meV": -8.0}, {"pair": "Ni–Cr2", "distance_Å": 3.51, "neighbours": 2, "spins": "parallel", "J_meV": -7.1}, {"pair": "Ni–Ni", "distance_Å": 3.48, "neighbours": 2, "spins": "opposed", "J_meV": -1.6}]}, "measured": ["Measured on NiCr2O4 (spinel, Fd-3m): Curie-Weiss temperature -570 K.", "Measured on NiCr2O4 (phase not stated): Curie-Weiss temperature -470 K."], "structure": {"cell": {"a": 6.063, "b": 8.172, "c": 5.83}, "sites": [["Ni", "4b", 0.25, 0.1336, 0], ["Cr", "4a", 0, 0, 0.4994], ["Cr", "4b", 0.25, 0.7484, 0.2444], ["O", "4b", 0.25, 0.5044, 0.224], ["O", "4b", 0.25, 0.5085, 0.7734], ["O", "8c", 0.0291, 0.7428, 0.9957]], "relaxed_in": "r²SCAN+U (U = 2.4 eV on Ni and 1 eV on Cr)", "starting_structure": "a measured one from the Crystallography Open Database"}, "ground_state": {"method": "r²SCAN+U", "program": "dft", "energy_above_hull_meV_per_atom": 22, "magnetic_order": "antiferromagnetic", "kind_of_order_is_decided_in_this_method": false}, "notes_on_the_results": {"notes": ["In this calculation it is an insulator.", "All of one atom's couplings add up to: Ni +40.8, Cr2 +37.2, Cr1 +56.0 meV. In such a sum each counts as positive where it favours this order. The model fades them out between 7 and 14 Å, and each sum is of the faded ones, though the chief couplings are given whole. In the model, parallel spins lie 75 meV per spin above this order, with the structure held.", "Cooled in UppASD, the model ends in a spiral or canted state, 3.1 meV per spin below this order. That gain is 12.2% of the cooled state's energy. In that state the Ni–Cr2 pairs at 3.46 Å that are parallel in this order have a mean cosine of −0.40, and the Ni–Cr2 pairs at 3.51 Å that are parallel in this order have a mean cosine of −0.40.", "In a classical Monte Carlo (UppASD) the cooled state orders at 106 K, against 209 K in mean field. Since that state isn't the collinear order that was calculated, neither of its temperatures is given as a value. Couplings from small turns may not hold so far from the calculated order, so they suggest only that turning some spins would lower it.", "The response is on a k-mesh of 64 points, with a smearing of 0.05 eV.", "With the same couplings, quantum spins that all had one S would have mean-field and Curie–Weiss temperatures (S + 1)/S times as large as these classical ones. But the model's moments differ in size, and if the real spins do too, no such factor holds.", "For Cr, Mn, Fe and Ni, r²SCAN's couplings are usually too strong (judging by Alaei et al., arXiv:2504.15764). Classical spins order too low, which partly hides that in the temperature.", "The remaining notes are on the crystal's structure and ground state.", "The crystal's structure is within 0.1 Å of space group Imma.", "The crystal's relaxation began in space group Fd-3m with 14 atoms in the primitive cell, and didn't keep that symmetry.", "The magnetic order is undecided, since the lowest states are too close to rank with confidence.", "In rougher runs, whose k-points may differ, another magnetic order has nearly the lowest one's energy, and a gap in r²SCAN+U that is about 0.5 eV narrower."]}, "run_times": {"this_property": ["r²SCAN single point (28 atoms, 60 k-points, spin-polarised, light settings): 67 s on 16 vCPUs (AMD EPYC).", "r²SCAN single point with exchange couplings (28 atoms, 64 k-points, spin-polarised): 7.2 min on 16 vCPUs (Intel Xeon).", "UppASD, classical Heisenberg Monte Carlo temperature scan with the model's ground state (12 spins and 2,916 couplings per cell, supercells of some thousands of spins): 4.4 min on 2 vCPUs (AMD EPYC).", "Together these used 2.4 vCPU-hours."]}}